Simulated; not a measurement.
{"formula": "ScIrB4", "space_group": "Pbam", "property": "optical response and colour of a metal", "method": {"name": "r²SCAN", "program": "dft", "known_error": "In our tests on 21 metals, its reflectance near 633 nm missed the measured one by 4 percentage points in the median, but by 19 to 28 in copper, TiN and AuAl₂, and in an earlier test by 38 in VN."}, "notes": ["The spectrum is that of independent particles, without local fields or spin–orbit coupling. The free electrons' damping isn't calculated, but taken as 0.1 eV. The transitions between bands are smeared by 0.1 eV, and their lifetimes, which would smooth peaks and dips, are left out.", "A reflectance is a flat surface's at normal incidence, and the colour is that of its mirror reflection in daylight. They and ε are means over polarisations. The film is free-standing and has that mean ε, and the sunlight is AM1.5G. The sphere is far smaller than the wavelength, and a value for a range is a mean over photon energy. The dip is the lowest clear local minimum from 390 to 750 nm, and its place is only rough.", "The lowest plasmon is taken as the first energy at which ε₁ rises through zero with an ε₂ under 2, or under 5 if that zero is sharp. The strongest peak of energy loss can lie far higher. Over 8 eV ε₁ often grazes zero, so the plasmon can be many eV wide, and another zero could have counted. Its energy hasn't been tested against measurement."], "structure": {"cell": {"a": 5.853, "b": 11.358, "c": 3.451}, "sites": [["Sc", "4g", 0.1331, 0.1486, 0], ["Ir", "4g", 0.1463, 0.402, 0], ["B", "4h", 0.0232, 0.6945, 0.5], ["B", "4h", 0.1148, 0.5485, 0.5], ["B", "4h", 0.1335, 0.9711, 0.5], ["B", "4h", 0.2022, 0.8118, 0.5]], "relaxed_in": "r²SCAN", "starting_structure": "a calculated one from the Alexandria database"}, "values": {"unscreened_plasma_energy_of_free_electrons_eV": 3.41, "least_unscreened_plasma_energy_over_polarisations_eV": 2.92, "polarisation_of_plasmon_and_onset": "along b", "lowest_plasmon_eV": 23.02, "interband_onset_eV": null, "reflectance_percent": {"450 nm": 44, "550 nm": 41, "633 nm": 41, "650 nm": 41}, "permittivity_at_633_nm": {"ε1": 8.2, "ε2": 12}, "dip_in_reflectance": {"wavelength_nm": 520, "reflectance_percent": 40}, "interband_ε2": {"0.5 eV": 31, "0.75 eV": 23, "1 eV": 26, "1.25 eV": 23, "1.5 eV": 12, "2 eV": 12, "3 eV": 14, "5 eV": 8.9}, "colour_CIELAB": {"L*": 70, "a*": 2, "b*": -3, "C*": 3}, "sunlight_absorbed_by_an_opaque_piece_percent": 52, "daylight_through_a_10_nm_film_percent": 32, "width_of_hyperbolic_range_eV": 0.0, "absorption_of_a_small_sphere_in_water_um2_per_um3": {"400 to 700 nm": 12, "700 to 1350 nm": 6.9}, "mean_interband_ε2_from_800_to_2500_nm": 23}, "ground_state": {"method": "r²SCAN", "program": "dft", "energy_above_hull_meV_per_atom": 15, "magnetic_order": "none"}, "notes_on_the_results": {"notes": ["The free electrons' plasma energy is 3.41 eV (3.6 along a, 3.7 along b and 2.9 along c). The plasmon is given for light polarised along b, where the crystal conducts best. That polarisation's ε₁ first rises through zero at 0.78 eV, but with an ε₂ of 32 that is too damped to count as a plasmon. The lowest zero that is sharp, or has little loss, is the plasmon at 23.02 eV.", "Up to 8 eV, the mean ε₂ of the transitions between bands has a local peak of 16 at 3.3 eV. For light polarised along b, the ε₂ of the transitions between bands is already over 1 at 0.3 eV, the lowest energy that is looked at, so no onset is given. A clear window, in which it stays under 1 just above the plasmon, is looked for only where the plasmon lies under 5 eV.", "At 633 nm, depending on the polarisation, it reflects 41% along a, 39% along b and 43% along c, a contrast of 4 points.", "The absorption of a small sphere of it in water has no strong, clear peak between 0.5 and 5 eV, but rises to 46 μm² per μm³ by 5 eV. The sphere's plasmon needs ε₁ near −3.5 and a small ε₂.", "From 6.73 eV to 8 eV, the highest that is looked at, ε₁ is negative for one polarisation and positive for another, and that is the widest of several such stretches. But to count as hyperbolic it has to be larger in size than ε₂ in both, and no such range is 0.05 eV wide. Within that stretch it comes nearest at 7.99 eV, where ε is 2.3 + 7.7i along a, 2.3 + 7.4i along b and −2.1 + 7.8i along c."]}, "run_times": {"this_property": ["r²SCAN single point with independent-particle optics (24 atoms, 270 k-points, 135-point k-mesh for the optics, 201 bands, k·p interpolation between the k-points): 66 s on 16 vCPUs (AMD EPYC)."]}}